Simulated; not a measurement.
{"formula": "VO2F", "space_group": "P1", "property": "Bader charges", "method": {"name": "r²SCAN, with Bader's analysis of the density", "program": "our DFT code", "known_error": "In our tests on over 100 crystals, our DFT code's and VASP's mean charges of an element differed by 0.01 e in the median, and by about 0.3 e at most, in perchlorates, where our DFT code's match a calculation with all the electrons."}, "notes": ["Sites are numbered by element in the order of the structure's list, and are given only where an element's atoms differ by 0.05 e or more.", "A Bader charge is not an oxidation state: in a salt it's usually smaller, and in an alloy it also counts how the atoms share the space.", "Our own script averages the atoms' charges, and gives any maximum of the density on a bond between two like atoms of a non-metal or metalloid to those atoms.", "The remaining notes are on the crystal's structure and ground state.", "The gap in r²SCAN is typically 20 to 30% too narrow, by our tests."], "structure": {"cell": {"a": 5.075, "b": 5.216, "c": 8.946, "alpha": 76.08, "beta": 75.23, "gamma": 61.53}, "sites": [["V", "1a", 0, 0, 0], ["V", "1a", 0.2032, 0.2533, 0.2524], ["V", "1a", 0.441, 0.5074, 0.5027], ["V", "1a", 0.7301, 0.7654, 0.7477], ["O", "1a", 0.037, 0.5501, 0.142], ["O", "1a", 0.1084, 0.6409, 0.6274], ["O", "1a", 0.1709, 0.9914, 0.1411], ["O", "1a", 0.3134, 0.3675, 0.3797], ["O", "1a", 0.4463, 0.7944, 0.3895], ["O", "1a", 0.5438, 0.0615, 0.6386], ["O", "1a", 0.8035, 0.8802, 0.8825], ["O", "1a", 0.9494, 0.3053, 0.8922], ["F", "1a", 0.3639, 0.7399, 0.884], ["F", "1a", 0.6067, 0.1311, 0.1283], ["F", "1a", 0.6842, 0.4855, 0.6411], ["F", "1a", 0.8699, 0.2348, 0.3912]], "relaxed_in": "r²SCAN", "starting_structure": "a calculated one from the Materials Project"}, "values": {"mean_charges_e": {"V": 2.37, "O": -0.84, "F": -0.68}, "charges_of_unlike_sites_e": {"O1": -0.76, "O2": -0.92, "O3": -0.91, "O4": -0.92, "O5": -0.78, "O6": -0.81, "O7": -0.9, "O8": -0.77}, "mean_basin_volumes_Å3": {"V": 6.5, "O": 14.6, "F": 13.3}}, "ground_state": {"method": "r²SCAN", "program": "our DFT code", "energy_above_hull_meV_per_atom": 28, "magnetic_order": "none"}, "notes_on_the_results": {"notes": ["The remaining notes are on the crystal's structure and ground state.", "Another structure of this formula, one from the Materials Project in space group Cc, lies 24 meV per atom below the crystal."]}, "run_times": {"this_property": ["Our DFT code, r²SCAN single point with Bader charges (16 atoms, 224 k-points): 25 s on 16 vCPUs (AMD EPYC)."]}}